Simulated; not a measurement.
{"formula": "FeIn2S4", "space_group": "I-42m", "property": "relaxed structure and formation energy", "method": {"name": "r²SCAN+rVV10", "program": "dft"}, "notes": ["A learned potential took the relaxation's first steps, and DFT finished it. No distortion of lower symmetry was looked for, except any that an order of spins or orbitals brings, so the crystal may be unstable against one.", "The hull is built from a list of measured and predicted phases of these elements, in the same method. Most of those were relaxed by a learned potential and then loosely by DFT, which in a few left the potential's cell as it was.", "In our tests the cohesive energies of 22 transition metals missed by 0.4 eV per atom on average, and a compound carries its elements' errors in proportion.", "Its gap is called direct or indirect in the zone of the magnetic cell, which is twice as large as the crystal's primitive cell and folds its bands.", "Without a U, the gap in r²SCAN+rVV10 of a compound with moments on an open d shell can be several times too narrow.", "r²SCAN+rVV10 can choose the wrong magnetic order, or give one to a crystal that really has none."], "values": {"formation_energy_eV_per_atom": -0.667, "energy_above_hull_meV_per_atom": 36, "cohesive_energy_eV_per_atom": 3.89, "band_gap_eV": 0.48, "gap_is_direct": false, "least_direct_gap_eV": 0.54, "density_g_per_cm3": 4.08, "volume_Å3_per_atom": 24.08, "magnetic_order": "antiferromagnetic", "kind_of_order_is_decided_in_this_method": true, "net_moment_μB_per_formula_unit": 0.0, "dimensions_of_bonding": 3, "is_polar": false, "nearest_neighbours_Å": {"Fe–S": 2.32, "In–S": 2.48}, "neighbours": {"Fe": "4 S at 2.32 Å [FeS₄ tetrahedron, angles 106 to 116°]", "In": "4 S at 2.48 Å [InS₄ tetrahedron, angles 105 to 112°]", "S": "1 Fe at 2.32 Å and 2 In at 2.48 Å"}, "shortest_distances_of_other_pairs_Å": {"Fe–In": 3.9, "In–In": 3.93}, "lowest_mixture_of_other_formulas": [{"formula": "In2S3", "space_group": "I4_1/amd", "share_of_atoms": 0.714, "formation_energy_eV_per_atom": -0.772, "structure_is_from": "the Materials Project"}, {"formula": "FeS", "space_group": "P4/nmm", "share_of_atoms": 0.286, "formation_energy_eV_per_atom": -0.532, "structure_is_from": "the Materials Project"}], "energy_above_that_mixture_meV_per_atom": 36}, "measured": ["Measured on In2FeS4 (alloy, Fd-3m): band gap 1.46 eV (20 K, optical transmission).", "Measured on In2FeS4 (alloy, Fd-3m): band gap 1.45 eV (80 K, optical transmission).", "Measured on FeIn2S4 (spinel, Fd-3m): density 4.49 g/cm³ (298 K).", "Measured on FeIn2S4 (indite, Fd-3m): density 4.59 g/cm³.", "Measured on FeIn2S4 (indite, Fd-3m): density 4.67 g/cm³ (calculated from X-ray cell)."], "structure": {"cell": {"a": 5.554, "c": 10.929}, "sites": [["Fe", "2a", 0, 0, 0], ["In", "4d", 0, 0.5, 0.25], ["S", "8i", 0.2505, 0.2505, 0.112]], "relaxed_in": "r²SCAN+rVV10", "before_relaxation": {"source": "a calculated one from the Alexandria database", "space_group": "I-42m", "cell": {"a": 5.668, "c": 11}, "sites": [["Fe", "2a", 0, 0, 0], ["In", "4d", 0, 0.5, 0.25], ["S", "8i", 0.2426, 0.2426, 0.1119]]}}, "notes_on_the_results": {"notes": ["Through its 4 S, Fe shares corners with 8 In. Through its 4 S, In shares corners with 4 Fe and 4 In (In–S–In 105°).", "The formation energy is relative to ferromagnetic bcc Fe, fcc In and orthorhombic S₈.", "Another structure of this formula, one from the Materials Project in space group Fd-3m, lies 28 meV per atom below the crystal. That structure has a formation energy of −0.695 eV per atom and 21.2 Å³ per atom, and is listed with 14 atoms in its primitive cell. On its own mesh of k-points, that structure's gap is 0.1 eV in r²SCAN+rVV10 (a full calculation may find another magnetic order, and a gap that differs by about 1 eV). The Materials Project or the COD lists a sample in that space group."], "on_the_method": {"known_error": "On compounds with a large volume per atom in our tests, it missed measured formation enthalpies by 0.06 eV per atom and volumes by 1.7% on average. Its competing phases and elements may have used any of our builds. Put on one zero, their energies agreed within 0.13 meV per atom in nine of ten, but about one magnetic run in fifty ended in another state."}}, "run_times": {"relaxation_and_ground_state": ["The learned potential PET-OMat, first guess at the structure, which DFT may not use (7 atoms): 7 s on 4 vCPUs (Intel Xeon).", "r²SCAN+rVV10 single point, 7 runs: from 5 s (7 atoms, 75 k-points, light settings) to 15 s (14 atoms, 64 k-points, spin-polarised, light settings) on 4 vCPUs (AMD EPYC), summing to 77 s.", "r²SCAN+rVV10 single point, 4 runs (14 atoms, spin-polarised): from 6 s (64 k-points, light settings) to 16 s (128 k-points) on 16 vCPUs (AMD EPYC), summing to 40 s.", "r²SCAN+rVV10 relaxation (7 atoms, 245 k-points, spin-polarised, 5 steps): 12 s on 16 vCPUs (AMD EPYC).", "r²SCAN+rVV10 single point with band energies, 3 runs (14 atoms, 128 k-points, spin-polarised): from 12 s (bands at 15 k-points) to 54 s (bands at 142 k-points) on 16 vCPUs (AMD EPYC), summing to 86 s.", "Together these used 42 vCPU-minutes."]}}